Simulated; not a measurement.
{"formula": "Mn5Ge2", "space_group": "Ibam", "property": "a calculation that gave no result", "of": {"calculation": "magnetocrystalline anisotropy", "settings": {"functional": "r2SCAN", "self-consistent": false}}, "method": {"name": "magnetocrystalline anisotropy, for the crystal as relaxed in r²SCAN", "program": "dft"}, "notes": ["The remaining notes are on the crystal's structure and ground state.", "r²SCAN can give a metal moments that are too large, or that the real one lacks, and can choose the wrong order.", "r²SCAN's large moments on Mn made several metals' volumes over 5% too large in our tests."], "caution": "The crystal's structure or ground state is in some doubt; see the notes after the results.", "structure": {"cell": {"a": 6.264, "b": 12.098, "c": 5.38}, "sites": [["Mn", "4a", 0, 0, 0.25], ["Mn", "8g", 0, 0.2313, 0.25], ["Mn", "8j", 0.1833, 0.4038, 0], ["Ge", "8j", 0.2243, 0.6186, 0]], "relaxed_in": "r²SCAN", "starting_structure": "a calculated one from the Materials Project"}, "ground_state": {"method": "r²SCAN", "program": "dft", "energy_above_hull_meV_per_atom": 0, "magnetic_order": "ferrimagnetic"}, "notes_on_the_results": {"notes": ["The anisotropy is not settled, since the spins' response to spin–orbit coupling comes out unstable. An unstable response may be the method's fault, or the calculated collinear order may be no minimum.", "The remaining notes are on the crystal's structure and ground state.", "Learned potentials relaxed some other structures of this formula and put them higher, and DFT didn't calculate them, so one may still be lower."]}, "run_times": {"this_calculation": ["r²SCAN single point with force-theorem magnetic anisotropy, stopped by an error, 3 runs (14 atoms, 243 k-points, spin-polarised): 50 to 85 s each on 16 vCPUs, summing to 3.6 min."]}}